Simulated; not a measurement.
{"material": "amorphous Si₇₅Zr₂₅ oxynitride with 59% N", "nominal_atomic_percent": {"N": 35.81, "O": 24.89, "Si": 29.48, "Zr": 9.83}, "how_its_cells_were_made": "The learned potential PET-MAD-S 1.6 cooled 6 melts of about 100 atoms (starting temperature 3700 to 4300 K) at 82 to 95 K/ps, with its pressure corrected to DFT's, to 45% of their starting temperature, and then to 300 K in a few ps. VASP, in r²SCAN+rVV10 without spin, then relaxed each glass's atoms and volume at 0 K. Springs kept the hot anions from pairing. So fast a quench leaves more disorder than a real glass has, and the composition may really crystallise or unmix.", "cell": "Number 1 of 6. One cell's values scatter about the glass's.", "atoms_in_the_cell": {"N": 36, "O": 26, "Si": 30, "Zr": 10}, "structure": {"method": "A learned potential's quench, last relaxed in r²SCAN+rVV10 by our DFT code.", "cubic_cell_side_angstrom": 10.845, "positions_angstrom": {"N": [[5.03, 7.63, 3.66], [7.4, 7.41, 2.64], [8.44, 0.58, 7.36], [3.82, 4.05, 4.66], [1.96, 3.52, 6.26], [0.65, 7.3, 6.33], [7.23, 6.7, 7.75], [9.8, 3.2, 0.23], [7.46, 3.72, 1.32], [0.61, 9.45, 0.4], [10.15, 0.97, 9.42], [2.24, 9.99, 9.68], [2.74, 1.33, 7.89], [1.36, 2.8, 3.56], [0.43, 5.56, 3.97], [0.36, 1.37, 6.29], [2.45, 4.24, 0.03], [7.41, 9.57, 1.23], [1.88, 5.64, 8.25], [8.32, 1.17, 1.86], [0.84, 3.16, 8.8], [6.86, 4.26, 6.52], [3.11, 1.22, 4.65], [5.6, 2.26, 7.74], [2.68, 6.92, 4.7], [6.72, 2.6, 3.81], [9.49, 5.64, 6.35], [4.52, 6.97, 6.46], [2.29, 7.13, 0.06], [8.24, 3.05, 8.72], [5.74, 5.1, 3.08], [5.86, 0.73, 5.54], [7.45, 0.53, 9.85], [7.31, 6.64, 4.99], [1.29, 1.57, 0.26], [7.21, 7.02, 10.71]], "O": [[8.64, 8.63, 9.14], [7.48, 9.44, 4.23], [2.88, 5.57, 2.38], [1.21, 9.65, 4.93], [6.28, 8.98, 7.05], [10.79, 10.22, 2.75], [4.24, 1.91, 10.16], [1.11, 7.77, 2.55], [2.96, 0.19, 1.4], [9.42, 0.47, 4.8], [3.58, 3.79, 8.45], [5.28, 0.08, 3.17], [4.67, 5.87, 0.35], [4.95, 8.42, 0.69], [9.68, 7.77, 4.4], [6.35, 4.54, 9.32], [9.62, 3.41, 2.99], [4.57, 10.48, 8.37], [2.32, 9.38, 7.23], [9.6, 7.95, 1.36], [4.0, 9.51, 5.07], [5.1, 7.52, 9.06], [9.24, 6.03, 9.39], [4.54, 3.33, 2.13], [10.5, 9.77, 7.01], [0.5, 8.04, 9.03]], "Si": [[6.72, 3.54, 8.09], [0.05, 8.85, 1.9], [1.77, 6.57, 3.38], [2.57, 2.84, 4.82], [7.99, 7.98, 1.16], [6.32, 3.6, 2.52], [5.43, 7.2, 10.6], [2.98, 10.51, 8.24], [8.02, 7.14, 9.17], [5.71, 7.54, 7.53], [0.11, 2.31, 10.15], [4.47, 0.18, 4.67], [4.09, 2.23, 8.56], [3.04, 5.77, 0.48], [1.64, 8.41, 10.2], [1.77, 10.79, 0.31], [4.08, 7.85, 5.04], [1.03, 8.97, 6.36], [8.57, 1.41, 8.88], [10.4, 6.53, 5.24], [4.12, 4.64, 3.12], [7.76, 5.73, 6.39], [7.73, 0.22, 0.59], [0.18, 3.94, 3.53], [2.16, 4.24, 9.19], [1.37, 2.3, 7.32], [8.09, 7.95, 4.18], [6.28, 6.54, 3.63], [9.81, 0.46, 6.41], [8.88, 2.78, 1.6]], "Zr": [[2.82, 5.55, 6.39], [5.62, 2.92, 5.52], [7.5, 0.65, 3.92], [5.64, 9.11, 2.38], [8.11, 4.42, 10.3], [10.2, 9.8, 9.15], [0.81, 0.55, 4.18], [6.32, 0.03, 7.52], [3.16, 2.24, 0.88], [0.01, 6.24, 8.05]]}}, "density": {"method": "The volume that VASP's r²SCAN+rVV10 gave after the learned potential's quench.", "known_error": "It was 4% from the measured density (root mean square) in 45 oxide glasses and dense films.", "g_per_cm3": 3.48}, "thermal_conductivity": {"method": "Calculated by the harmonic theory of Allen and Feldman, in r²SCAN+rVV10 without spin, by our plane-wave PAW DFT code. That relaxed the cell's atoms again at its volume, to 0.003 eV/Å, and found its force constants by perturbation theory, at 500 eV and Γ. They were interpolated to 4×4×4 wavevectors, with the long-ranged forces of the Born charges. A mode's diffusivity sums its couplings to the others by the heat flux, and we gave that sum's delta function a Gaussian's standard deviation of 1.5 meV, which is four spacings of the lower half of the modes. The modes have Bose–Einstein statistics, and the structure is frozen at every temperature. Anharmonicity, the long free paths of sound waves, any electrons' heat and a film's interfaces are left out.", "known_error": "It usually reads low, and it failed its check on films. For about 55 bulk oxide glasses at room temperature, it gave a median 0.8 of the measured value, and 0.65 to 1.1 for eight in ten. About a quarter of those were measured as diffusivities, which we multiplied by our own heat capacities. For 19 oxide and nitride films the median was 0.8 too, but that range was 0.5 to 1.6, and it predicted the changes between one laboratory's films no better than assuming none. In–Zn and In–Ga–Zn oxides read 0.45 to 0.75, and no oxide of Hf or Zr could be checked. Other temperatures are nearly unchecked, and the cold values can be much lower still, as Si₃N₄'s was at 100 K.", "at_300_k_w_per_m_k": 0.93, "along_x_y_and_z_at_300_k_w_per_m_k": [0.913, 0.934, 0.941], "by_temperature_w_per_m_k": {"100 K": 0.412, "150 K": 0.603, "200 K": 0.744, "250 K": 0.849, "300 K": 0.93, "400 K": 1.04, "500 K": 1.11, "600 K": 1.15}}, "dielectric_response": {"method": "Perturbation theory in r²SCAN+rVV10 by our DFT code, on a shifted 2×2×2 mesh, with the ions' part from the harmonic modes at Γ. One soft mode can dominate that part in a cell.", "known_error": "These weren't themselves checked against measurements. In 356 oxide cells both constants were a median 2% above those of a method in VASP, whose static constant erred by about 25% against measured oxides. That one was 1.6 to 1.8 times too high for five of nine films with much La or Zr, and only 0.4 to 0.6 of the four highest measured constants, those of Nb₂O₅, SrTa₂O₆, LaLuO₃ and a bismuth borate.", "electronic_dielectric_constant": 4.04, "static_dielectric_constant": 11.4, "mean_born_charges_e": {"N": -2.5, "O": -2.16, "Si": 3.33, "Zr": 4.62}}, "run_times": ["r²SCAN+rVV10 relaxation, perturbation theory with a field and Allen–Feldman sums in our DFT code (102 atoms): 474 s on 16 vCPUs (AMD EPYC)."]}